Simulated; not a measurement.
{"formula": "CsK4GaO4", "space_group": "Pbca", "property": "relaxed structure and formation energy", "method": {"name": "r²SCAN", "program": "dft", "known_error": "On oxides and halides in our tests, it missed measured formation enthalpies by 0.07 eV per atom and volumes by 1% on average. Its competing phases and elements may have used any of our builds. Put on one zero, their energies agreed within 0.13 meV per atom in nine of ten, but about one magnetic run in fifty ended in another state."}, "notes": ["A learned potential took the relaxation's first steps, and DFT finished it. No distortion of lower symmetry was looked for, except any that an order of spins or orbitals brings, so the crystal may be unstable against one.", "The hull is built from a list of measured and predicted phases of these elements, in the same method. Most of those were relaxed by a learned potential and then loosely by DFT, which in a few left the potential's cell as it was.", "A label such as K1 counts that element's sites, in the structure's order.", "The formation energy is relative to bcc Cs, bcc K, α-Ga and O₂ molecules.", "Our list of phases has no other structure of this formula, so none was compared.", "The gap in r²SCAN is typically 20 to 30% too narrow, by our tests."], "structure": {"cell": {"a": 6.643, "b": 20.917, "c": 11.476}, "sites": [["Cs", "8c", 0.0805, 0.0032, 0.1552], ["K", "8c", 0.0922, 0.7467, 0.5823], ["K", "8c", 0.0913, 0.6784, 0.3277], ["K", "8c", 0.0941, 0.1376, 0.7034], ["K", "8c", 0.0963, 0.0671, 0.4402], ["Ga", "8c", 0.1987, 0.1286, 0.9663], ["O", "8c", 0.084, 0.6212, 0.5397], ["O", "8c", 0.1826, 0.5564, 0.8958], ["O", "8c", 0.2202, 0.6357, 0.1236], ["O", "8c", 0.2201, 0.7029, 0.8831]], "relaxed_in": "r²SCAN", "before_relaxation": {"source": "a calculated one from the Materials Project", "space_group": "Pbca", "cell": {"a": 6.778, "b": 21.157, "c": 11.745}, "sites": [["Cs", "8c", 0.078, 0.0019, 0.1547], ["K", "8c", 0.0869, 0.748, 0.5765], ["K", "8c", 0.0881, 0.6776, 0.3256], ["K", "8c", 0.0898, 0.1398, 0.7028], ["K", "8c", 0.0924, 0.0673, 0.4421], ["Ga", "8c", 0.1961, 0.1284, 0.9661], ["O", "8c", 0.0856, 0.6212, 0.5378], ["O", "8c", 0.1845, 0.5563, 0.8957], ["O", "8c", 0.2213, 0.6359, 0.1221], ["O", "8c", 0.2236, 0.7028, 0.8827]]}}, "values": {"formation_energy_eV_per_atom": -1.616, "energy_above_hull_meV_per_atom": 0, "cohesive_energy_eV_per_atom": 3.44, "band_gap_eV": 2.97, "gap_is_direct": false, "least_direct_gap_eV": 3.0, "density_g_per_cm3": 3.52, "volume_Å3_per_atom": 19.93, "magnetic_order": "none", "dimensions_of_bonding": 3, "is_polar": false, "nearest_neighbours_Å": {"Ga–O": 1.89, "K–O": 2.64, "Cs–O": 2.92}, "neighbours": {"Cs": "6 O (4 at 2.92 to 3.11 and 2 at 3.51 to 3.55 Å), 1 Ga at 3.49 Å and 5 K at 3.54 to 3.69 Å [2 more O at 4.23 to 4.26 Å]", "K1 and K4": "4 O at 2.64 to 2.70 Å [KO₄, with angles of 71 to 162°]", "K2": "4 O at 2.65 to 2.71 Å [KO₄, with angles of 69 to 131°]", "K3": "6 O at 2.68 to 3.19 Å and 1 Ga at 3.10 Å", "Ga": "4 O (3 at 1.89 and 1 at 1.90 Å) [GaO₄ tetrahedron]", "O1": "1 Ga at 1.89 Å, 5 K at 2.66 to 3.19 Å and 2 Cs at 2.92 and 3.51 Å", "O2": "1 Ga at 1.89 Å, 4 K (3 at 2.65 to 2.75 and 1 at 3.16 Å) and 3 Cs (1 at 2.98, 1 at 3.11 and 1 at 3.55 Å)", "O3": "1 Ga at 1.89 Å, 4 K (1 at 2.64, 2 at 2.65 and 1 at 2.68 Å) and 1 Cs at 3.09 Å", "O4": "1 Ga at 1.90 Å and 5 K at 2.66 to 2.76 Å"}, "shortest_distances_of_other_pairs_Å": {"K–K": 3.22, "Cs–Cs": 3.72}, "lowest_mixture_of_other_formulas": [{"formula": "K5GaO4", "space_group": "Pbca", "share_of_atoms": 0.8, "formation_energy_eV_per_atom": -1.622, "structure_is_by_analogy": true}, {"formula": "Cs3GaO3", "space_group": "C2/m", "share_of_atoms": 0.14, "formation_energy_eV_per_atom": -1.701, "structure_is_from": "the Materials Project"}, {"formula": "Cs2O", "space_group": "R-3m", "share_of_atoms": 0.06, "formation_energy_eV_per_atom": -1.115, "structure_is_from": "the Materials Project"}], "energy_above_that_mixture_meV_per_atom": -13}, "notes_on_the_results": {"notes": ["The relaxed crystal is itself among the listed phases, one from the Materials Project, and the Materials Project or the COD lists a sample in its space group.", "No moments survive from a start with parallel spins.", "The band gap is indirect, from a point near k = (0.41, 0, 0) to Γ. The least direct gap lies at Γ. Here k is in the reciprocal axes of the conventional cell."]}, "run_times": {"relaxation_and_ground_state": ["The learned potential PET-MAD, first guess at the structure, which DFT may not use (80 atoms): 15 s on 4 vCPUs (AMD EPYC).", "r²SCAN single point, 2 runs (80 atoms): 23 s (6 k-points, spin-polarised) and 30 s (30 k-points) on 16 vCPUs (AMD EPYC).", "r²SCAN relaxation (80 atoms, 6 k-points, 4 steps): 31 s on 16 vCPUs (AMD EPYC).", "r²SCAN single point with band energies, 3 runs (80 atoms, 6 k-points): from 21 s (bands at 9 k-points) to 69 s (bands at 45 k-points) on 16 vCPUs (AMD EPYC), summing to 1.9 min.", "Together these used 54 vCPU-minutes."]}}